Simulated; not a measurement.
{"formula": "WMnRhIr", "space_group": "Pmmm", "property": "magnetic moments under pressure", "method": {"name": "r²SCAN, from cells of slightly less and more volume with the shape and atoms relaxed, at 0 K", "program": "dft", "known_error": "In our tests of r²SCAN on three strongly magnetic metals, the net moment's fall with pressure was within 12% of the measured one in two of them, but three times too small in YFe₂, and in 29 crystals whose d ln m/d ln V was 1 or more, another meta-GGA found no magnetic order in half, and typically differed by a factor of two in the rest."}, "notes": ["The values leave out spin–orbit coupling.", "The remaining notes are on the crystal's structure and ground state.", "r²SCAN can give a metal moments that are too large, or that the real one lacks, and can choose the wrong order."], "values": {"log_moment_slope_with_log_volume": 2.13, "hydrostatic_bulk_modulus_GPa": 235}, "structure": {"cell": {"a": 3.76, "b": 3.858, "c": 3.868}, "sites": [["W", "1a", 0, 0, 0], ["Mn", "1g", 0, 0.5, 0.5], ["Rh", "1d", 0.5, 0, 0.5], ["Ir", "1f", 0.5, 0.5, 0]], "relaxed_in": "r²SCAN", "starting_structure": "a calculated one from the Alexandria database"}, "ground_state": {"method": "r²SCAN", "program": "dft", "energy_above_hull_meV_per_atom": 138, "magnetic_order": "ferrimagnetic"}, "notes_on_the_results": {"notes": ["With 2% less and more volume (steps of 0.02 in ln V), and the shape and atoms relaxed, in the same magnetic order, the pressure changes by +5.00 and −4.39 GPa, which is a bulk modulus of 235 GPa. Each 1% of volume changes a by 0.16%, b by 0.40% and c by 0.44%.", "The integral of the spin density's size, which is 1.06 μB per atom, changes by −4.38% when squeezed and by +4.16% when stretched, so d ln m/d ln V is 2.13. The net moment changes by −0.158 and +0.183 μB per formula unit."]}, "run_times": {"this_property": ["r²SCAN relaxation in a fixed cell, 8 runs (4 atoms, 3,718 k-points, spin-polarised, 1 step): 17 to 35 s each on 16 vCPUs (Intel Xeon), summing to 3.4 min."]}}